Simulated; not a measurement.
{"formula": "LiSr4Si4N8F", "space_group": "P4nc", "property": "large polarons", "method": {"name": "r²SCAN, by Fröhlich's model and Feynman's solution of it, from the band masses, the Born charges and the vibrations at Γ", "program": "dft", "known_error": "In our tests on six simple semiconductors and halides, the electrons' coupling lay within 20% of the value that follows from measurements in five (listed by Devreese, arXiv:cond-mat/0004497) and was half of it in CuCl (whose measured phonon we took from memory), and holes, edges of d or f bands and compounds of Pb, Bi or Po weren't tested."}, "notes": ["Masses are in electron masses, at the polar phonons' energy from each band edge, and α is the Fröhlich coupling. The model leaves out short-range forces, which can trap a carrier whatever its α.", "The remaining notes are on the crystal's structure and ground state.", "The gap in r²SCAN is typically 20 to 30% too narrow, by our tests."], "structure": {"cell": {"a": 9.319, "c": 5.5}, "sites": [["Li", "2a", 0, 0, -0.0009], ["Sr", "8c", 0.0561, 0.2667, 0.4102], ["Si", "8c", 0.1196, 0.7702, 0.9077], ["N", "8c", 0.0644, 0.2085, 0.9142], ["N", "8c", 0.1729, 0.675, 0.6568], ["F", "2a", 0, 0, 0.371]], "relaxed_in": "r²SCAN", "starting_structure": "a calculated one from the Materials Cloud three-dimensional crystals database, as copied in the data set Massive Atomic Diversity"}, "values": {"electron_frohlich_coupling": 1.99, "electron_polaron_binding_meV": 137, "electron_polaron_mass_m_e": 1.1, "hole_frohlich_coupling": 2.62, "hole_polaron_binding_meV": 185, "hole_polaron_mass_m_e": 2.9, "mean_longitudinal_polar_phonon_meV": 67}, "ground_state": {"method": "r²SCAN", "program": "dft", "energy_above_hull_meV_per_atom": 0, "magnetic_order": "none"}, "notes_on_the_results": {"notes": ["ε∞ is 4.21 and ε₀ is 12.0, and 1/ε∞ − 1/ε₀, as a mean over directions, is 0.153. The longitudinal polar modes that screen most lie between 29 and 134 meV. One mean stands for them only roughly.", "Electrons, at Γ: the conductivity mass is 0.73, and α uses ⟨√m⟩² = 0.74. Summed over the polar modes, α is 1.99, and with a mean phonon of 67 meV the length √(ħ/2mω) is 8.8 Å. The polaron is bound by 137 meV, and its mass is 1.1.", "Holes, at Γ: the conductivity mass is 1.1, and α uses ⟨√m⟩² = 1.4, over 3 bands. Summed over the polar modes, α is 2.62, and with a mean phonon of 68 meV the length √(ħ/2mω) is 6.4 Å. The polaron is bound by 185 meV, and its mass is 2.9. With the band's anisotropy, the coupling adds to the polaron's mass, to first order, as α = 4.46 would in a round band. The bands' mixing, which is left out, would make the polaron heavier. By direction and band, the masses run from about 0.37 to 15 or more, so one mass stands for them only roughly.", "Each band within 0.12 eV of an edge is calculated out to 0.4 Å⁻¹ from it, and interpolated smoothly between the calculated directions. The conductivity mass is from the carriers' mean squared speed in those bands, by Boltzmann's weights. Their kT is set to two fifths of the phonons' energy, so that a parabolic band's current would be carried at that energy.", "For the coupling and the range of masses, a band is taken as a parabola in each direction, which understates α and the polaron's mass where it flattens further out. Where it doesn't reach the phonons' energy, the parabola is fitted where it comes nearest to that, and is rough. In the coupling, a split-off band counts by its Boltzmann factor at 300 K, or is left out if it's over 0.04 eV away and flat in some direction. A polaron's mass is the conductivity mass times the factor that Feynman's whole solution gives for the ellipsoid that best fits its band."]}, "run_times": {"this_property": ["r²SCAN DFPT Γ-point phonons, permittivity and Born charges with their ground state (36 atoms, 45 k-points, further k-points of its own for the field's response): 2.8 min on 16 vCPUs (Intel Xeon).", "r²SCAN single point with band energies (36 atoms, 24 k-points, bands at 49 k-points): 28 s on 16 vCPUs (AMD EPYC).", "r²SCAN single point with band energies (36 atoms, 24 k-points, bands at 169 k-points): 2.0 min on 16 vCPUs (Intel Xeon).", "Together these used 84 vCPU-minutes."]}}